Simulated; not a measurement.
{"formula": "Tl2InPaSe4", "space_group": "P2/m", "property": "electric field gradients and quadrupole couplings", "method": {"name": "r²SCAN+rVV10", "program": "dft", "known_error": "In our tests on 74 crystals, none a known magnet or with a U, 83 quadrupole couplings lay typically 10% from the measured ones, but small ones can be far off, and in four salts with nearly degenerate d orbitals Fe's Mössbauer splittings were mostly 1.6 to 3 times too large."}, "notes": ["The gradients are for atoms at rest. Vzz is the tensor's principal value of largest size. A coupling is the size of eQVzz/h, for the isotope's tabulated quadrupole moment Q (Stone, IAEA, INDC(NDS)-0833, 2021). A site's number counts its element's sites in the structure's order.", "Spin–orbit coupling is left out, which can move the gradients at and beside Tl, In and Pa. In our tests it moved some heavy elements' by next to nothing, and Bi's in Bi₂Se₃ by over half.", "At Tl1, Tl2, Se1 and Se2, a coarser mesh of k-points may change the gradient by up to a quarter, or by 0.04 × 10²¹ V/m² where it is small.", "We haven't compared a gradient at Tl1 and Tl2 with measurement, so the known error doesn't cover it.", "The gradients are those of the magnetic state, whose order, uneven filling of the orbitals or slight distortion can give a site a gradient or an asymmetry that the structure's symmetry forbids. Where it makes a site's atoms differ, the largest is given. An NQR line leaves out the hyperfine field of that order, which would split it.", "The remaining notes are on the crystal's structure and ground state.", "Few compounds of Pa have been made, so a missing competing phase is likelier than usual.", "A partly filled 5f shell has several states in r²SCAN, and a calculation can end in one that is up to 0.1 eV per atom above the lowest, with another gap and another ranking of the magnetic orders.", "r²SCAN puts the filled 5f levels of protactinium too high and the empty ones too low, which can close a gap.", "r²SCAN+rVV10 can give a metal moments that are too large, or that the real one lacks, and can choose the wrong order."], "caution": "Some of these results are doubtful; see the notes after them.", "structure": {"cell": {"a": 7.488, "b": 4.106, "c": 7.908, "beta": 106.92}, "sites": [["Tl", "1a", 0, 0, 0], ["Tl", "1e", 0.5, 0.5, 0], ["In", "1f", 0, 0.5, 0.5], ["Pa", "1g", 0.5, 0, 0.5], ["Se", "2m", 0.2521, 0, 0.7069], ["Se", "2n", 0.2738, 0.5, 0.2913]], "relaxed_in": "r²SCAN+rVV10", "starting_structure": "a calculated one from the Alexandria database"}, "values": {"sites": {"Tl1": {"Vzz_1e21_V_per_m2": -3.91, "asymmetry": 0.15}, "Tl2": {"Vzz_1e21_V_per_m2": -7.06, "asymmetry": 0.38}, "In": {"Vzz_1e21_V_per_m2": 3.17, "asymmetry": 0.14, "Vzz_axis": "at 88° to its shortest bond (to Se)", "isotope": "115In", "quadrupole_coupling_size_MHz": 59.1, "highest_NQR_line_MHz": 9.83}, "Pa": {"Vzz_1e21_V_per_m2": null}, "Se1": {"Vzz_1e21_V_per_m2": -10.4, "asymmetry": 0.88}, "Se2": {"Vzz_1e21_V_per_m2": 6.4, "asymmetry": 0.45}}}, "ground_state": {"method": "r²SCAN+rVV10", "program": "dft", "energy_above_hull_meV_per_atom": 64, "magnetic_order": "antiferromagnetic", "kind_of_order_is_decided_in_this_method": false}, "notes_on_the_results": {"notes": ["In 10²¹ V/m², Vzz comes out as +11.2 (asymmetry 0.75) at Pa. That isn't given as a value, since the f shell may be partly filled, and this calculation can't be relied on for which of its orbitals are filled.", "By Löwdin's projections, In's p orbital along the axis of Vzz holds 0.43 electrons, and the two across it 0.45 each on average. These counts move charge from anions to cations, so they compare only between sites with like neighbours, and to about 0.03 electron. In our tests an imbalance of under 0.2 electron followed the gradient poorly.", "Where the asymmetry is near 1, Vzz's sign and axis say little.", "The remaining notes are on the crystal's structure and ground state.", "The ground state's moments on protactinium are the spins alone, without the orbital moments that spin–orbit coupling brings. The real moments on protactinium, and their order, may be quite different, or they may vanish.", "The magnetic order is undecided, since the lowest states are too close to rank with confidence."]}, "run_times": {"this_property": ["r²SCAN+rVV10 single point with electric field gradients, 2 runs (16 atoms, spin-polarised): 61 s (432 k-points) and 2.5 min (216 k-points) on 16 vCPUs.", "r²SCAN+rVV10 single point (16 atoms, 224 k-points, spin-polarised): 41 s on 16 vCPUs (AMD EPYC).", "Together these used 68 vCPU-minutes."]}}